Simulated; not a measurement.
{"formula": "LaCuTa2O7Cl", "space_group": "P4/mmm", "property": "phonon spectrum", "method": {"name": "harmonic phonons by finite displacements in r²SCAN", "program": "Our DFT code for the forces and phonopy 4.13 for the interpolation, with our own scripts for the force constants and sums", "known_error": "In our tests of r²SCAN, 11 of 136 crystals with a measured structure had an imaginary mode, and in 7 crystals whose lowest mode was at 20i to 73i cm⁻¹, VASP's lay within 9 cm⁻¹ of it."}, "notes": ["The force constants are from frozen waves at 8 distinct wavevectors, on a superlattice that is at least 7 Å across.", "Its magnetic state has less symmetry than its space group, as has any distortion that comes with it, which can split modes, and where it makes two kinds of one named point, the softer is listed.", "The LO–TO splitting is from Born charges and ε∞ found by perturbation theory in our DFT code with PBEsol+U, on the crystal as relaxed in PBEsol+U, with a U of 7 eV on Cu, so the longitudinal modes and the highest frequency are less sure than the rest.", "The optical frequencies at Γ are without the shift of the longitudinal modes.", "The zone's boundary is listed only where a wave doubles the cell.", "The dispersion's lines are in the reciprocal axes of the conventional cell, and run from Γ up to the wave that doubles the primitive cell. A point with * is interpolated, which is least sure for the lowest branches, and can make a real mode imaginary. At ζ = 0 the longitudinal modes have their shift for that direction. On a superlattice under 10 Å across, a low mode with * can be off by half or more, as one was in our test of HfVGe. The moments make some equivalent directions unlike. Each line is only one of those, and its indices don't say which.", "A negative frequency is an imaginary one.", "The values leave out spin–orbit coupling.", "The remaining notes are on the crystal's structure and ground state.", "r²SCAN can choose the wrong magnetic order, or give one to a crystal that really has none."], "caution": "Some of these results are doubtful; see the notes after them.", "values": {"has_imaginary_modes": true, "most_imaginary_frequency_cm-1": -149, "most_imaginary_at": "X", "highest_frequency_cm-1": 1044, "optical_frequencies_at_gamma_cm-1": [-87, -84, 69, 69, 87, 87, 92, 92, 114, 161, 167, 203, 203, 223, 223, 246, 246, 265, 265, 292, 292, 302, 329, 334, 417, 475, 519, 640, 640, 650, 651, 976, 1030], "highest_longitudinal_frequency_at_gamma_cm-1": 1043, "frequencies_at_zone_boundary_cm-1": {"X": [-149, 33, 65, 77, 84, 86, 96, 96, 108, 127, 140, 142, 184, 201, 221, 240, 246, 278, 292, 293, 298, 323, 336, 342, 349, 368, 377, 383, 478, 506, 622, 634, 815, 827, 978, 985], "R": [-149, 36, 38, 79, 82, 84, 97, 99, 111, 122, 134, 161, 186, 207, 215, 239, 264, 268, 285, 288, 307, 323, 332, 336, 342, 374, 380, 389, 478, 506, 622, 634, 817, 824, 978, 988], "Z": [-87, -84, 23, 23, 61, 61, 87, 87, 89, 94, 94, 95, 128, 186, 202, 202, 226, 226, 240, 240, 272, 272, 289, 289, 302, 328, 345, 476, 478, 567, 640, 640, 650, 651, 1027, 1044], "M": [-77, -77, -64, -58, -44, 76, 99, 111, 113, 114, 117, 152, 153, 176, 176, 195, 232, 232, 283, 283, 331, 331, 339, 363, 363, 427, 439, 439, 446, 475, 645, 651, 863, 882, 987, 994], "A": [-73, -73, -67, -61, -44, 76, 106, 107, 111, 117, 136, 136, 136, 160, 208, 208, 219, 219, 298, 298, 310, 310, 347, 370, 371, 428, 438, 438, 446, 474, 645, 651, 863, 882, 990, 993]}, "dispersion_cm-1": {"(ζ, 0, 0)": {"ζ = 0": [-87, -69, 0, 0, 0, 69, 75, 87, 87, 92, 103, 114, 161, 167, 203, 223, 223, 246, 246, 250, 265, 291, 292, 302, 329, 334, 397, 417, 475, 519, 640, 640, 651, 750, 976, 1030], "ζ = 1/4*": [-115, 26, 44, 67, 83, 92, 93, 95, 104, 107, 133, 172, 174, 180, 207, 233, 241, 257, 276, 278, 281, 284, 295, 316, 337, 357, 384, 394, 492, 494, 632, 643, 747, 791, 975, 1002], "ζ = 1/2": [-149, 33, 65, 77, 84, 86, 96, 96, 108, 127, 140, 142, 184, 201, 221, 240, 246, 278, 292, 293, 298, 323, 336, 342, 349, 368, 377, 383, 478, 506, 622, 634, 815, 827, 978, 985]}, "(ζ, ζ, 0)": {"ζ = 0": [-86, -70, 0, 0, 0, 69, 75, 87, 87, 92, 103, 114, 161, 167, 203, 223, 223, 246, 246, 250, 265, 291, 292, 302, 329, 334, 397, 417, 475, 519, 640, 640, 650, 750, 976, 1030], "ζ = 1/4*": [-79, 41, 66, 69, 89, 92, 95, 105, 123, 154, 157, 163, 187, 187, 188, 194, 205, 241, 246, 250, 304, 308, 327, 333, 343, 402, 410, 411, 476, 483, 643, 649, 793, 819, 976, 992], "ζ = 1/2": [-77, -77, -64, -58, -44, 76, 99, 111, 113, 114, 117, 152, 153, 176, 176, 195, 232, 232, 283, 283, 331, 331, 339, 363, 363, 427, 439, 439, 446, 475, 645, 651, 863, 882, 987, 994]}, "(0, 0, ζ)": {"ζ = 0": [-87, -84, 0, 0, 0, 69, 69, 87, 87, 92, 92, 116, 161, 169, 203, 203, 223, 223, 246, 246, 265, 265, 292, 292, 302, 329, 345, 473, 475, 561, 640, 640, 650, 651, 1030, 1043], "ζ = 1/4*": [-87, -84, 15, 15, 49, 65, 65, 87, 87, 93, 93, 114, 140, 181, 202, 202, 224, 225, 243, 243, 268, 269, 291, 291, 302, 329, 345, 475, 477, 564, 640, 640, 650, 651, 1028, 1043], "ζ = 1/2": [-87, -84, 23, 23, 61, 61, 87, 87, 89, 94, 94, 95, 128, 186, 202, 202, 226, 226, 240, 240, 272, 272, 289, 289, 302, 328, 345, 476, 478, 567, 640, 640, 650, 651, 1027, 1044]}}, "density_of_states": {"bin_width_cm-1": 100, "percent_of_modes": [14, 22, 18, 14, 9, 1, 6, 2, 4, 5, 1], "percent_imaginary": 4.7}, "mean_frequency_cm-1": null, "zero_point_energy_meV_per_atom": null, "vibrational_entropy_J_per_K_mol_atoms": null, "isochoric_heat_capacity_J_per_K_mol_atoms": null}, "structure": {"cell": {"a": 3.868, "c": 11.735}, "sites": [["La", "1a", 0, 0, 0], ["Cu", "1d", 0.5, 0.5, 0.5], ["Ta", "2h", 0.5, 0.5, 0.1931], ["O", "1c", 0.5, 0.5, 0], ["O", "2h", 0.5, 0.5, 0.3449], ["O", "4i", 0, 0.5, 0.1559], ["Cl", "1b", 0, 0, 0.5]], "relaxed_in": "r²SCAN", "starting_structure": "a calculated one from the Materials Project"}, "ground_state": {"method": "r²SCAN", "program": "our DFT code", "energy_above_hull_meV_per_atom": 56, "magnetic_order": "antiferromagnetic"}, "notes_on_the_results": {"notes": ["There are imaginary modes at 8 of the 8 wavevectors that were calculated. The lowest calculated mode is 149i cm⁻¹ at X. It has 100% of its kinetic energy on Cl, and moves the atoms mostly perpendicular to c. Cl moves furthest. So the crystal would distort at 0 K, unless zero-point motion prevents it. Heat can make such a structure stable, which harmonic phonons can't show.", "The sums over the modes don't count as values, since they need every mode to be real. With every imaginary mode, which is 4.7% of all, taken as a real one of the same size, the sums over the zone give a mean frequency of 321 cm⁻¹, a zero-point energy of 59.8 meV per atom, and at 298 K an entropy of 25.4 and a heat capacity of 19.8 J/(K·mol of atoms). The lowest gap in the spectrum runs from 567 to 622 cm⁻¹.", "The forces are those of its calculated antiferromagnetic order at 0 K.", "The remaining notes are on the crystal's structure and ground state.", "Without a U, the gap in r²SCAN of a compound with moments on an open d shell can be several times too narrow."]}, "run_times": {"this_property": ["Our DFT code, r²SCAN single point, 61 runs (spin-polarised): from 23 s (24 atoms, 144 k-points) to 1.7 min (48 atoms, 72 k-points) on 16 vCPUs (AMD EPYC), summing to 73 min.", "Our DFT code, PBEsol+U single point, 4 runs (24 atoms, spin-polarised): from 11 s (18 k-points, light settings) to 20 s (24 k-points) on 4 vCPUs (AMD EPYC), summing to 57 s.", "Our DFT code, PBEsol+U single point (24 atoms, 120 k-points, spin-polarised): 14 s on 16 vCPUs (AMD EPYC).", "Our DFT code, PBEsol+U search for the lowest filling of the orbitals, 2 runs (24 atoms, 12 k-points, spin-polarised, light settings): 9 to 31 s each on 4 vCPUs (AMD EPYC).", "Our DFT code, PBEsol+U relaxation (24 atoms, 24 k-points, spin-polarised, 5 steps): 15 s on 16 vCPUs (AMD EPYC).", "Our DFT code, PBEsol+U single point with band energies, 3 runs (24 atoms, 120 k-points, spin-polarised): from 15 s (bands at 7 k-points) to 21 s (bands at 40 k-points) on 16 vCPUs (AMD EPYC), summing to 54 s.", "Our DFT code, PBEsol+U DFPT permittivity and Born charges with their ground state (24 atoms, 60 k-points, further k-points of its own for the field's response, spin-polarised): 94 s on 16 vCPUs (AMD EPYC).", "phonopy, phonon spectrum and thermal properties from given force constants (12 atoms): 3 s on 4 vCPUs (AMD EPYC).", "phonopy, phonon density of states from given force constants (12 atoms): 2 s on 4 vCPUs (AMD EPYC).", "phonopy, phonon dispersion from given force constants (12 atoms): 2 s on 4 vCPUs (AMD EPYC).", "Together these used 20 vCPU-hours."]}}